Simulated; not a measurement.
{"formula": "YCu3Ti4O12", "space_group": "Im-3", "property": "magnetocrystalline anisotropy and orbital moments", "method": {"name": "r²SCAN with spin–orbit coupling, by second variation with a local stand-in for r²SCAN's exchange–correlation kernel in the spins' response", "program": "dft", "known_error": "On 20 ferromagnetic metals in our tests, given their measured structures and orders, it had the measured easy direction for 15 and the anisotropy constant within a factor of two for 10, but another order can reverse its sign."}, "notes": ["These values belong to the calculated collinear order, which may well not be the real one, and another order would have others.", "The finest k-mesh has 216 points, with 118 empty bands and a smearing of 0.1 eV.", "By its cubic symmetry the crystal has no anisotropy of second order.", "The remaining notes are on the crystal's structure and ground state.", "r²SCAN+U can choose the wrong magnetic order, or give one to a crystal that really has none."], "caution": "The crystal's structure or ground state is in some doubt; see the notes after the results.", "values": {"anisotropy_constant_MJ_per_m3": null}, "structure": {"cell": {"a": 7.418}, "sites": [["Y", "2a", 0, 0, 0], ["Cu", "6b", 0, 0.5, 0.5], ["Ti", "8c", 0.25, 0.25, 0.25], ["O", "24g", 0, 0.1773, 0.2955]], "relaxed_in": "r²SCAN+U (U = 3 eV on Cu and 1.4 eV on Ti)", "starting_structure": "a calculated one from the Materials Project"}, "ground_state": {"method": "r²SCAN+U", "program": "dft", "energy_above_hull_meV_per_atom": 35, "magnetic_order": "ferromagnetic", "kind_of_order_is_decided_in_this_method": false}, "notes_on_the_results": {"notes": ["None of the figures below is given as a value, since it is an oxide or a halide that comes out as a metal, which is often false and then spoils the anisotropy.", "Spin–orbit coupling is added to the collinear state by second variation. In r²SCAN the spin moments within atomic spheres are Cu 0.49, O 0.05 μB. This calculation leaves out the U, so its moments and gap differ from the ground state's. The net spin moment gives μ₀M = 0.11 T.", "Orbital moments within atomic spheres, in second variation, with the spins along a, and positive where parallel to the atom's spin: Cu 0.039 μB.", "The remaining notes are on the crystal's structure and ground state.", "The magnetic order is undecided, since the lowest states are too close to rank with confidence.", "The ground state's Fermi level lies about 0.3 eV above a gap of about 1.2 eV, with 1 electron between them for every 20 atoms.", "The crystal comes out as a metal with its U, which suits insulators: a U favours moments, and an order of charges or orbitals that would open a gap can be missed."]}, "run_times": {"this_property": ["r²SCAN single point with force-theorem magnetic anisotropy (20 atoms, 6×6×6 k-mesh, spin-polarised): 21 s on 16 vCPUs (Intel Xeon)."]}}